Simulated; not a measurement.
{"material": "amorphous Sr₀.₉Nb₀.₁O₁.₁₅ on GaP", "family": "amorphous insulators on silicon, germanium and other cubic channels", "design": {"channel": "GaP", "host": "Sr", "guest": "Nb", "share": 0.1, "nitrogen": 0}, "what": "one cell of amorphous Sr₀.₉Nb₀.₁O₁.₁₅", "formula": "Nb4Sr40O50", "method": "Quenched from the melt with the learned potential PET-MAD, which also gave the vibrations, and relaxed with its cell in r²SCAN (our DFT code). The gap with vibrations is from one snapshot, so its difference from the gap at rest is noisy. A gap is at Γ. It passes over one filled level for every 20 anions, and up to as many empty ones that are spread over fewer than ten atoms. Our DFT code is version 0.2.0, and VASP is version 6.6.1, in our patched build r10. PET-MAD gives forces in two ways, as the gradient of its energy and by a quicker direct prediction, which needn't agree with it. This cell was quenched with the gradient, and the glasses in the method's own check against measurements with the direct forces. The optical permittivity is from r²SCAN in VASP.", "check_against_measurements": {"summary": "This method failed its check, against internal photoemission from one group on 12 channels and photoemission from seven groups on silicon. Between channels, a change in the insulator's conduction edge over the channel's valence edge was 0.68 eV off (root mean square), where 0.5 was allowed and predicting no change gives 0.70. A change of insulator was 0.69 eV off for electrons, against 0.64, and 0.87 for holes, against 0.92. Without silica, both were about twice as far off as predicting no change. Against internal photoemission, the conduction edges of insulators other than silica lay 0.5 eV too low on silicon, on average, and 0.5 eV too high on germanium. Barriers for holes were 0.7 eV too high on average, and Al₂O₃'s and HfO₂'s on silicon 0.9 to 2.3 eV too high. Nine of the alloy channels weren't compared, SiGe among them. The channel's gap, which the barrier for electrons subtracts, is unchecked, as are the density, the permittivity and the bonds.", "properties": {}}, "caveats": ["By our own rule, a cell is partly crystallised if its cations' strongest Bragg peak is over half a perfect crystal's. Glassy ones have 0.15 to 0.4 of it, and some lie between.", "The hybrid's gaps of these glasses can miss those of real films by about 2 eV either way. Silica's is 9.9 eV against a measured 8.9 (Afanas'ev and Stesmans, 2000)."], "quench_ps": 13.8, "partly_crystallised": false, "density_g_cm3": 4.398, "optical_permittivity_zz": 3.382, "gap_ev": {"r2scan": 2.794, "hse06": 3.715, "dielectric_dependent_pbe0": 4.823, "dielectric_dependent_pbe0_with_vibrations": 4.418}, "cations": {"Nb": {"anions_around": 4.75, "median_bond_angstrom": 1.9}, "Sr": {"anions_around": 5.35, "median_bond_angstrom": 2.504}}, "largest_force_left_ev_angstrom": 0.012, "structure_from_learned_potential": {"lattice_angstrom": [[12.227, 0.0, 0.0], [0.0, 12.227, 0.0], [0.0, 0.0, 12.227]], "sites_fractional": [["Sr", 0.4408, 0.6851, 0.0615], ["O", 0.1517, 0.922, 0.5295], ["Sr", 0.2588, 0.0781, 0.215], ["Sr", 0.8872, 0.5362, 0.4578], ["O", 0.0644, 0.7134, 0.0491], ["Sr", 0.1859, 0.592, 0.9234], ["Sr", 0.9249, 0.8264, 0.1671], ["O", 0.8533, 0.1845, 0.6994], ["O", 0.7524, 0.4194, 0.9091], ["Sr", 0.2085, 0.841, 0.0764], ["Sr", 0.502, 0.5785, 0.4368], ["O", 0.9066, 0.9027, 0.7071], ["O", 0.0856, 0.5117, 0.5429], ["Sr", 0.3994, 0.6482, 0.7482], ["O", 0.691, 0.5491, 0.3883], ["Sr", 0.0808, 0.7243, 0.5424], ["O", 0.0835, 0.9723, 0.164], ["Nb", 0.8097, 0.7929, 0.6692], ["O", 0.3994, 0.0769, 0.381], ["O", 0.8878, 0.6761, 0.5977], ["O", 0.8264, 0.6959, 0.8046], ["Sr", 0.998, 0.8142, 0.8777], ["O", 0.8013, 0.6724, 0.1328], ["Sr", 0.2364, 0.3989, 0.1761], ["Sr", 0.9659, 0.5712, 0.7452], ["Sr", 0.9903, 0.0595, 0.0198], ["O", 0.6143, 0.0525, 0.9], ["Sr", 0.2377, 0.1859, 0.5096], ["O", 0.3284, 0.7685, 0.9193], ["O", 0.566, 0.8479, 0.0583], ["Sr", 0.708, 0.376, 0.3156], ["Sr", 0.2236, 0.1526, 0.8479], ["O", 0.3213, 0.8827, 0.2306], ["O", 0.576, 0.2452, 0.3911], ["Sr", 0.447, 0.379, 0.666], ["Sr", 0.0166, 0.0604, 0.6396], ["O", 0.835, 0.424, 0.68], ["O", 0.9425, 0.0979, 0.4577], ["Sr", 0.1637, 0.4037, 0.6997], ["Sr", 0.5259, 0.121, 0.7396], ["O", 0.5415, 0.1018, 0.1577], ["Sr", 0.4704, 0.2695, 0.2214], ["Nb", 0.2178, 0.4919, 0.4362], ["O", 0.485, 0.2672, 0.8593], ["O", 0.598, 0.3749, 0.1283], ["Nb", 0.7855, 0.2955, 0.6169], ["O", 0.5286, 0.5542, 0.633], ["O", 0.3121, 0.2299, 0.0947], ["Sr", 0.063, 0.9878, 0.3637], ["O", 0.1133, 0.7087, 0.7503], ["O", 0.673, 0.8406, 0.7412], ["O", 0.6378, 0.2801, 0.6388], ["Sr", 0.9934, 0.5796, 0.1998], ["O", 0.836, 0.1656, 0.9689], ["O", 0.3236, 0.4737, 0.7937], ["O", 0.7576, 0.8364, 0.5276], ["O", 0.8817, 0.4137, 0.2335], ["Sr", 0.7903, 0.0259, 0.8291], ["O", 0.3895, 0.8164, 0.6396], ["Sr", 0.7752, 0.0118, 0.4321], ["O", 0.5209, 0.7739, 0.3885], ["O", 0.1128, 0.4551, 0.3239], ["O", 0.3114, 0.531, 0.0631], ["O", 0.2765, 0.3871, 0.5372], ["Sr", 0.9889, 0.2812, 0.3548], ["Sr", 0.6778, 0.542, 0.7717], ["O", 0.8565, 0.9108, 0.9878], ["Sr", 0.7525, 0.491, 0.0889], ["Sr", 0.5641, 0.8393, 0.5689], ["O", 0.9505, 0.6987, 0.3454], ["Sr", 0.4422, 0.116, 0.9919], ["O", 0.3389, 0.4526, 0.3371], ["Sr", 0.9091, 0.3193, 0.8649], ["Sr", 0.3224, 0.8309, 0.4359], ["Sr", 0.7035, 0.0095, 0.0893], ["O", 0.4218, 0.1939, 0.583], ["Sr", 0.7369, 0.732, 0.3292], ["Sr", 0.7204, 0.7486, 0.9723], ["O", 0.7687, 0.9272, 0.2605], ["O", 0.5982, 0.0386, 0.5334], ["O", 0.0581, 0.4432, 0.8636], ["O", 0.3683, 0.0266, 0.8284], ["Sr", 0.5011, 0.8762, 0.87], ["O", 0.825, 0.3201, 0.4714], ["O", 0.0974, 0.0007, 0.8656], ["O", 0.1478, 0.2037, 0.6823], ["Sr", 0.5114, 0.9157, 0.2399], ["Sr", 0.2414, 0.8815, 0.7467], ["Nb", 0.5047, 0.1396, 0.4695], ["O", 0.1498, 0.1718, 0.3377], ["Sr", 0.4411, 0.4348, 0.9528], ["O", 0.2579, 0.6396, 0.4553], ["O", 0.5527, 0.6181, 0.9118], ["Sr", 0.6604, 0.2594, 0.9714]]}, "structure_after_r2scan": {"lattice_angstrom": [[12.621, -0.398, -0.485], [-0.398, 11.912, 0.123], [-0.485, 0.123, 11.776]], "sites_fractional": [["Sr", 0.4364, 0.6971, 0.1381], ["O", 0.1784, 0.9262, 0.4956], ["Sr", 0.256, 0.0796, 0.229], ["Sr", 0.8732, 0.5384, 0.4373], ["O", 0.0843, 0.7223, 0.0386], ["Sr", 0.2061, 0.6027, 0.9303], ["Sr", 0.966, 0.8217, 0.1621], ["O", 0.8504, 0.2045, 0.7186], ["O", 0.7285, 0.4173, 0.9066], ["Sr", 0.2206, 0.8776, 0.0294], ["Sr", 0.5118, 0.5491, 0.4207], ["O", 0.8784, 0.9256, 0.6933], ["O", 0.0638, 0.4957, 0.5322], ["Sr", 0.3385, 0.6277, 0.6563], ["O", 0.689, 0.5544, 0.3495], ["Sr", 0.0701, 0.7355, 0.5177], ["O", 0.1027, 0.9711, 0.1652], ["Nb", 0.8032, 0.7885, 0.6522], ["O", 0.4203, 0.1014, 0.3609], ["O", 0.8864, 0.6902, 0.5772], ["O", 0.8437, 0.6988, 0.7953], ["Sr", 0.9982, 0.8185, 0.8715], ["O", 0.8213, 0.6833, 0.1181], ["Sr", 0.2373, 0.3871, 0.1828], ["Sr", 0.9698, 0.5747, 0.7289], ["Sr", 0.0084, 0.079, 0.0279], ["O", 0.6134, 0.976, 0.8904], ["Sr", 0.2206, 0.1679, 0.5158], ["O", 0.3559, 0.7632, 0.9628], ["O", 0.616, 0.8437, 0.1402], ["Sr", 0.6996, 0.3625, 0.2967], ["Sr", 0.2775, 0.1724, 0.8916], ["O", 0.3585, 0.902, 0.1926], ["O", 0.5415, 0.3011, 0.4032], ["Sr", 0.4217, 0.3616, 0.6757], ["Sr", 0.018, 0.0926, 0.6973], ["O", 0.8017, 0.4397, 0.6506], ["O", 0.9863, 0.122, 0.5002], ["Sr", 0.1487, 0.3909, 0.7089], ["Sr", 0.4954, 0.0872, 0.7617], ["O", 0.5829, 0.1083, 0.1494], ["Sr", 0.468, 0.2445, 0.1995], ["Nb", 0.2014, 0.4949, 0.4335], ["O", 0.4667, 0.2588, 0.8573], ["O", 0.5815, 0.3759, 0.1164], ["Nb", 0.7642, 0.2908, 0.6179], ["O", 0.5044, 0.5439, 0.6256], ["O", 0.2976, 0.2197, 0.0939], ["Sr", 0.0406, 0.0055, 0.3598], ["O", 0.1223, 0.7253, 0.7394], ["O", 0.6651, 0.7738, 0.7138], ["O", 0.6225, 0.2406, 0.6328], ["Sr", 0.983, 0.5689, 0.1793], ["O", 0.8283, 0.167, 0.9874], ["O", 0.3114, 0.48, 0.7937], ["O", 0.7379, 0.8379, 0.5064], ["O", 0.8738, 0.4167, 0.2542], ["Sr", 0.7839, 0.0327, 0.8367], ["O", 0.4008, 0.8228, 0.6612], ["Sr", 0.8053, 0.0341, 0.4712], ["O", 0.4811, 0.7557, 0.3772], ["O", 0.1095, 0.4579, 0.3035], ["O", 0.3288, 0.5255, 0.0787], ["O", 0.2525, 0.3857, 0.5409], ["Sr", 0.9914, 0.2958, 0.3749], ["Sr", 0.6668, 0.5562, 0.763], ["O", 0.875, 0.9237, 0.99], ["Sr", 0.707, 0.5231, 0.0719], ["Sr", 0.5541, 0.8342, 0.5536], ["O", 0.9655, 0.6972, 0.3358], ["Sr", 0.4774, 0.9691, 0.0297], ["O", 0.3236, 0.4836, 0.3509], ["Sr", 0.8874, 0.3377, 0.8943], ["Sr", 0.3036, 0.8218, 0.3854], ["Sr", 0.7485, 0.0192, 0.1212], ["O", 0.4111, 0.168, 0.5856], ["Sr", 0.7512, 0.7506, 0.2996], ["Sr", 0.726, 0.779, 0.9715], ["O", 0.8495, 0.9632, 0.291], ["O", 0.6024, 0.0438, 0.4882], ["O", 0.0496, 0.4479, 0.8669], ["O", 0.3588, 0.004, 0.8644], ["Sr", 0.4969, 0.7884, 0.8408], ["O", 0.7952, 0.2679, 0.4702], ["O", 0.1007, 0.0031, 0.88], ["O", 0.1819, 0.1986, 0.7073], ["Sr", 0.5357, 0.9449, 0.2892], ["Sr", 0.2428, 0.9015, 0.7177], ["Nb", 0.5115, 0.1651, 0.4781], ["O", 0.1405, 0.1927, 0.3215], ["Sr", 0.4457, 0.4558, 0.9552], ["O", 0.2337, 0.6489, 0.4721], ["O", 0.5827, 0.6226, 0.9357], ["Sr", 0.6356, 0.2493, 0.9787]]}, "run_times": ["r²SCAN and HSE06 on the channel's crystal in our DFT code (8 atoms): 15 s on 16 vCPUs (AMD EPYC).", "melt and quench of the insulator on the channel with PET-MAD, 10 runs (219 atoms): 458 to 4,685 s each on 16 vCPUs (AMD EPYC, Intel Xeon).", "r²SCAN relaxation of the stack in our DFT code, 10 runs (219 atoms): 253 to 476 s each on 16 vCPUs (AMD EPYC, Intel Xeon).", "melt, quench and vibrations of the glass with PET-MAD, on its energy's gradient, 6 runs (94 atoms): 1,931 to 3,470 s each on 4 vCPUs (AMD EPYC, Intel Xeon).", "r²SCAN relaxation of the glass in our DFT code, 6 runs (94 atoms): 88 to 594 s each on 16 vCPUs (AMD EPYC).", "levels of the glass in our DFT code, once with HSE06 and twice with dielectric-dependent PBE0, 6 runs (94 atoms): 203 to 778 s each on 16 vCPUs (AMD EPYC, Intel Xeon)."]}